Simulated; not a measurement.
{"formula": "K5H3S5O14", "space_group": "C2/m", "property": "spin–orbit splittings at the band edges", "method": {"name": "r²SCAN with spin–orbit coupling", "program": "dft", "known_error": "In our tests on 11 semiconductors with no atom heavier than tellurium, r²SCAN's split-off energies were typically 5% under the measured ones (in Carrier and Wei, arXiv:cond-mat/0403409), while its gaps are usually too narrow, and its spin splittings have had only one test against measurement (Sakano et al., arXiv:1205.3005)."}, "notes": ["The bands, and so the gap, were made self-consistent with spin–orbit coupling, with no atom moved.", "The crystal has an inversion, which with time reversal keeps every level twofold, so no band's spins are split.", "Coordinates of k are in the reciprocal axes of the conventional cell.", "The remaining notes are on the crystal's structure and ground state.", "The gap in r²SCAN is typically 20 to 30% too narrow, by our tests."], "values": {"r²SCAN_gap_without_the_coupling_eV": 4.24, "r²SCAN_gap_with_the_coupling_eV": 4.24, "valence_top_at": "near k = (0.06, 0.44, −0.42)", "conduction_bottom_at": "Γ", "valence_spin_splitting_meV": 0, "valence_spin_splitting_coefficient_α_eV_Å": 0, "conduction_spin_splitting_meV": 0, "conduction_spin_splitting_coefficient_α_eV_Å": 0}, "structure": {"cell": {"a": 20.554, "b": 5.865, "c": 14.576, "beta": 103.29}, "sites": [["K", "2a", 0, 0, 0], ["K", "2c", 0, 0, 0.5], ["K", "4i", 0.2076, 0, 0.1294], ["K", "4i", 0.2204, 0, 0.6146], ["K", "4i", 0.4164, 0, 0.2856], ["K", "4i", 0.4218, 0, 0.8016], ["H", "4i", 0.1185, 0, 0.87], ["H", "4i", 0.3337, 0, 0.0461], ["H", "4i", 0.4007, 0, 0.5794], ["S", "4i", 0.0476, 0, 0.2901], ["S", "4i", 0.1599, 0, 0.3455], ["S", "4i", 0.1805, 0, 0.8524], ["S", "4i", 0.3692, 0, 0.4874], ["S", "4i", 0.3928, 0, 0.0211], ["O", "4i", 0.0378, 0, 0.1869], ["O", "4i", 0.2268, 0, 0.9443], ["O", "4i", 0.2978, 0, 0.4833], ["O", "4i", 0.4443, 0, 0.1087], ["O", "8j", 0.0218, 0.209, 0.3257], ["O", "8j", 0.1071, 0.2929, 0.0349], ["O", "8j", 0.1081, 0.2926, 0.5521], ["O", "8j", 0.1758, 0.2098, 0.2961], ["O", "8j", 0.1834, 0.2078, 0.7979]], "relaxed_in": "r²SCAN", "starting_structure": "a measured one from the Crystallography Open Database"}, "ground_state": {"method": "r²SCAN", "program": "dft", "energy_above_hull_meV_per_atom": 105, "magnetic_order": "none"}, "notes_on_the_results": {"notes": ["Without the coupling, neither edge is a threefold level that lies clear of the other bands, so no split-off energy is given."]}, "run_times": {"this_property": ["r²SCAN+SOC single point with band energies (54 atoms, 15 k-points, with a search for the band edges over many further k-points): 25 s on 16 vCPUs (AMD EPYC)."]}}